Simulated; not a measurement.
{"formula": "ZnIn2Cl2F2", "space_group": "C2/m", "property": "band gap", "method": {"name": "HSE06, without phonons or spin–orbit coupling, but for the values that name the coupling", "program": "dft", "known_error": "In our tests on 31 oxides and halides of Zn, Cd, Ga, In, Ge, Sn or Sb, HSE06's gap was nearly always narrower than the measured one, by 0.55 eV on average."}, "notes": ["HSE06's band edges were sought on its k-mesh, at points where the ground state's bands lie at or near their edges, and where its own levels pointed to a narrower gap. So a place that symmetry doesn't fix is usually taken from those bands, and is only rough.", "Coordinates of k are in the reciprocal axes of the conventional cell."], "structure": {"cell": {"a": 12.407, "b": 3.509, "c": 8.064, "beta": 123.48}, "sites": [["Zn", "2a", 0, 0, 0], ["In", "4i", 0.1684, 0, 0.7285], ["Cl", "4i", 0.4268, 0, 0.7495], ["F", "4i", 0.1779, 0, 0.0408]], "relaxed_in": "r²SCAN+rVV10", "starting_structure": "a calculated one from the Alexandria database"}, "values": {"band_gap_eV": 2.09, "gap_type": "indirect", "valence_top_at": "near k = (0.96, 0.44, −0.46)", "conduction_bottom_at": "near k = (0, 0.5, 0.48)", "least_direct_gap_eV": 2.18, "least_direct_gap_at": "near k = (1, 0.48, −0.49)", "band_gap_with_spin_orbit_eV": 2.07}, "ground_state": {"method": "r²SCAN+rVV10", "program": "dft", "energy_above_hull_meV_per_atom": 16, "band_gap_eV": 1.71, "magnetic_order": "none"}, "notes_on_the_results": {"notes": ["At their nearest, the two edges' k-points lie 0.11 Å⁻¹ apart.", "The gap with spin–orbit coupling is HSE06's, less the 0.02 eV that the coupling takes from the gap in r²SCAN on this structure."]}, "run_times": {"this_property": ["HSE06 single point with band energies (7 atoms, 81 k-points, bands at 6 k-points): 18 s on 16 vCPUs (Intel Xeon).", "r²SCAN single point, 2 runs (7 atoms): 7 s (81 k-points) and 12 s (288 k-points) on 4 vCPUs (Intel Xeon).", "r²SCAN single point with band energies, 3 runs (7 atoms, 81 k-points): from 13 s (bands at 45 k-points) to 18 s (bands at 140 k-points) on 4 vCPUs (Intel Xeon), summing to 47 s.", "r²SCAN+SOC single point with band energies (7 atoms, 81 k-points, with a search for the band edges over many further k-points): 5 s on 16 vCPUs (AMD EPYC).", "Together these used 11 vCPU-minutes.", "Of these, the runs added for a study of the band edges with spin–orbit coupling (methods run: r²SCAN, r²SCAN+SOC) used 5.7 vCPU-minutes.", "A calculation may also rest on runs that weren't added for it."]}}